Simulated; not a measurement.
{"material": "amorphous Al₄₁Ca₂₇Ge₂₁Si₁₁ oxide", "family": "silicate glasses and oxynitrides", "design": {"base": "Al", "second": "Ca", "second_percent": 27, "third": "Si", "third_percent": 11, "fourth": "Ge", "fourth_percent": 21, "nitrogen": 0}, "nominal_atomic_percent": {"Al": 16.24, "Ca": 10.69, "Ge": 8.32, "O": 60.4, "Si": 4.36}, "method": "One cell of this glass, which learned potentials quenched from the melt and DFT then relaxed. One cell's values scatter about the glass's. Springs kept the hot anions from pairing. So fast a quench leaves more disorder than a real glass has, and the composition may really crystallise or unmix. VASP then calculated the cells in r²SCAN+rVV10 at one k-point, without spin. A cell counts as relaxed if no force is over 0.15 eV/Å. A learned potential proposes how the ions follow a strain or a field, and directions in which it slides are pinned. That can leave one cell's modulus a fifth too high. The moduli are Voigt's averages, an upper bound. Neighbours are counted within 1.32 times the cation's usual distance to its three nearest anions, and their means are over the cations. The mean bond length averages each kind of bond's median. The formation energy is from the elements' crystals and molecules, whose runs had their own cutoff and k-meshes, with no correction. The electrons' responses are plain r²SCAN's. The spectrum is of independent electrons on a finer mesh, with the empty bands raised by HSE06's shift. Tauc's line is fitted where α is 30,000 to 200,000 per cm, and no gap is given where it ends well below the cells' lowest transitions. The index is at 633 nm, from ε∞ in a finite field, with that spectrum's dispersion.", "check_against_measurements": {"summary": "Against measurements on dense films and bulk glasses of oxides and oxynitrides, this method's mean error, and its root-mean-square error in a change, were: density 1% low and 5% (45 cases); Young's modulus 18% low and 21% (29 cases); index 1% high and 3% (34 cases); dielectric constant κ 3% low and 37% (76 cases); Tauc gap 13% low and 23% (31 cases, and 1 with no value). Over amorphous materials of all sorts, they were 1% high and 2% for 50 bond lengths, and 1% high and 13% for 53 coordination numbers. No formation energy or thermal conductivity was compared.", "properties": {"density": {"bar": "met", "least_change_taken_as_resolved": "12%"}, "Young's modulus": {"bar": "missed, with an error in a change of 21% (23% among films), against a bar of 11% and 64% for predicting no change", "least_change_taken_as_resolved": "26%"}, "refractive index": {"bar": "missed, with an error in a change of 4.1% among films, against a bar of 3.5% and 19% for predicting no change", "least_change_taken_as_resolved": "7%"}, "dielectric constant κ": {"bar": "missed, with an error in a change of 37% (45% among films), against a bar of 15% and 90% for predicting no change", "least_change_taken_as_resolved": "45%"}, "Tauc gap": {"bar": "missed, with an error in a change of 23%, against a bar of 9% and 39% for predicting no change", "least_change_taken_as_resolved": "26%"}, "mean bond length": {"bar": "missed, with an error in a change of 2.7% among films, against a bar of 2% and 22% for predicting no change", "least_change_taken_as_resolved": "4%"}, "mean coordination number": {"bar": "missed, with an error in a change of 13% (15% among films), against a bar of 10% and 69% for predicting no change", "least_change_taken_as_resolved": "17%"}}}, "atoms_in_the_cell": {"Al": 16, "Ca": 11, "Ge": 8, "O": 59, "Si": 4}, "density_g_per_cm3": 3.319, "youngs_modulus_gpa": 88.136, "mean_coordination": 4.949, "mean_bond_length_angstrom": 2.003, "formation_energy_ev_per_atom": -2.916, "bulk_modulus_gpa": 70.457, "shear_modulus_gpa": 34.121, "failures": [], "structure_from_the_learned_potential": {"cubic_cell_side_angstrom": 10.816, "positions_angstrom": {"Al": [[5.199, 3.745, 1.329], [6.793, 10.489, 6.818], [7.253, 4.367, 5.214], [1.106, 1.796, 1.06], [10.015, 3.36, 3.465], [6.176, 2.851, 7.54], [4.407, 8.316, 1.689], [7.582, 5.391, 2.66], [4.795, 3.136, 4.626], [10.24, 10.169, 10.378], [9.745, 10.52, 7.206], [5.537, 7.047, 4.352], [2.877, 5.906, 0.872], [6.942, 9.212, 2.681], [1.236, 4.023, 5.738], [1.53, 9.475, 1.551]], "Ca": [[2.032, 9.127, 8.814], [3.265, 0.48, 3.114], [10.313, 0.175, 3.642], [3.767, 4.959, 7.203], [0.55, 2.488, 8.701], [2.438, 7.149, 4.253], [8.477, 4.583, 10.475], [9.364, 7.886, 8.62], [5.984, 6.811, 10.55], [6.556, 0.927, 10.217], [8.638, 8.303, 5.26]], "Ge": [[1.509, 9.882, 5.612], [3.631, 3.114, 9.986], [7.08, 1.067, 3.755], [2.517, 3.943, 3.166], [9.635, 7.972, 1.667], [2.692, 1.426, 6.067], [9.071, 1.547, 0.924], [1.012, 5.403, 9.536]], "O": [[6.738, 8.263, 4.154], [8.747, 6.435, 1.808], [5.671, 6.465, 8.054], [10.333, 2.673, 1.833], [4.497, 3.016, 8.44], [7.596, 5.748, 6.404], [2.393, 4.478, 8.969], [10.494, 3.793, 6.573], [9.764, 2.125, 4.716], [1.627, 8.253, 6.459], [0.764, 4.033, 3.993], [4.428, 3.59, 2.909], [1.288, 6.115, 0.241], [6.58, 4.88, 1.273], [3.934, 7.189, 0.458], [8.486, 1.157, 2.656], [2.177, 2.178, 10.371], [3.28, 9.608, 1.639], [10.45, 4.376, 9.531], [7.466, 0.16, 5.212], [0.45, 8.229, 2.324], [4.341, 7.443, 3.184], [5.556, 3.847, 6.099], [2.272, 9.365, 4.156], [8.754, 9.105, 2.763], [10.516, 9.956, 5.692], [9.545, 8.429, 10.807], [8.269, 9.586, 7.263], [7.89, 2.558, 0.187], [6.935, 4.144, 8.542], [7.893, 6.378, 9.159], [8.578, 10.788, 0.164], [4.542, 7.003, 5.831], [1.548, 0.889, 4.837], [2.246, 2.523, 2.226], [2.488, 5.558, 2.547], [6.423, 5.544, 4.017], [10.044, 7.13, 6.464], [10.526, 9.924, 8.623], [6.054, 10.782, 2.841], [1.079, 9.595, 10.72], [4.966, 2.338, 0.249], [4.197, 1.513, 5.171], [3.655, 7.833, 8.258], [3.92, 4.554, 0.304], [9.75, 1.431, 7.314], [5.681, 9.133, 7.031], [6.477, 2.669, 4.039], [3.071, 3.977, 4.89], [1.056, 0.289, 2.057], [6.45, 1.096, 7.836], [8.6, 4.389, 3.736], [2.043, 2.806, 6.876], [6.128, 8.531, 1.277], [0.767, 6.864, 8.497], [1.607, 5.719, 6.198], [7.901, 3.062, 6.325], [2.409, 10.725, 6.998], [10.616, 1.242, 10.675]], "Si": [[9.448, 2.611, 6.237], [4.872, 7.767, 7.269], [0.743, 6.938, 6.844], [7.113, 5.644, 7.928]]}}, "structure_relaxed_by_dft": {"cubic_cell_side_angstrom": 10.789, "positions_angstrom": {"Al": [[5.192, 3.752, 1.336], [6.784, 10.463, 6.775], [7.238, 4.357, 5.185], [1.096, 1.806, 1.063], [9.986, 3.351, 3.443], [6.178, 2.841, 7.499], [4.381, 8.316, 1.676], [7.566, 5.392, 2.655], [4.791, 3.119, 4.611], [10.225, 10.138, 10.359], [9.719, 10.489, 7.201], [5.494, 7.021, 4.319], [2.82, 5.906, 0.897], [6.948, 9.151, 2.618], [1.224, 4.009, 5.734], [1.548, 9.472, 1.562]], "Ca": [[2.039, 9.094, 8.814], [3.255, 0.497, 3.14], [10.288, 0.159, 3.661], [3.751, 4.916, 7.148], [0.534, 2.438, 8.691], [2.391, 7.147, 4.239], [8.455, 4.597, 10.464], [9.331, 7.867, 8.613], [5.804, 6.754, 10.433], [6.526, 0.949, 10.171], [8.589, 8.276, 5.261]], "Ge": [[1.518, 9.869, 5.635], [3.62, 3.152, 9.953], [7.079, 1.046, 3.72], [2.501, 3.929, 3.173], [9.665, 7.927, 1.675], [2.707, 1.439, 6.099], [9.051, 1.545, 0.899], [0.987, 5.362, 9.522]], "O": [[6.727, 8.203, 4.09], [8.781, 6.392, 1.832], [5.639, 6.407, 7.976], [10.314, 2.71, 1.798], [4.497, 3.02, 8.406], [7.605, 5.737, 6.366], [2.42, 4.5, 8.968], [10.454, 3.79, 6.556], [9.739, 2.117, 4.7], [1.647, 8.236, 6.484], [0.755, 4.023, 3.99], [4.409, 3.59, 2.909], [1.203, 5.999, 0.302], [6.57, 4.885, 1.265], [3.794, 7.241, 0.445], [8.495, 1.17, 2.637], [2.167, 2.203, 10.355], [3.29, 9.639, 1.662], [10.402, 4.329, 9.46], [7.489, 0.138, 5.178], [0.51, 8.19, 2.339], [4.295, 7.426, 3.159], [5.551, 3.846, 6.066], [2.291, 9.36, 4.177], [8.763, 9.075, 2.743], [10.494, 9.927, 5.7], [9.564, 8.397, 0.0], [8.245, 9.559, 7.263], [7.865, 2.564, 0.165], [6.934, 4.124, 8.512], [7.84, 6.382, 9.135], [8.549, 10.753, 0.135], [4.485, 6.977, 5.797], [1.552, 0.907, 4.87], [2.24, 2.505, 2.232], [2.469, 5.554, 2.571], [6.384, 5.516, 3.996], [10.026, 7.125, 6.456], [10.521, 9.895, 8.604], [6.071, 10.726, 2.791], [1.097, 9.587, 10.707], [4.955, 2.365, 0.242], [4.213, 1.5, 5.193], [3.739, 7.891, 8.304], [3.928, 4.599, 0.318], [9.71, 1.425, 7.305], [5.703, 9.081, 6.906], [6.459, 2.644, 4.008], [3.058, 3.937, 4.903], [1.024, 0.295, 2.068], [6.426, 1.088, 7.789], [8.567, 4.371, 3.731], [2.029, 2.817, 6.9], [6.1, 8.455, 1.236], [0.778, 6.845, 8.505], [1.606, 5.7, 6.198], [7.865, 3.043, 6.301], [2.417, 10.715, 7.035], [10.597, 1.23, 10.642]], "Si": [[9.415, 2.603, 6.219], [4.87, 7.745, 7.22], [0.75, 6.922, 6.849], [7.104, 5.621, 7.889]]}}, "run_times": ["melt and quench on the learned potential PET-MAD-S 1.6 (with VASP's single points, to correct its pressure), 6 runs (96 to 101 atoms): 6,044 to 7,445 s each on 4 vCPUs (AMD EPYC).", "r²SCAN+rVV10 relaxation in VASP, 6 runs (96 to 101 atoms): 438 to 853 s each on 16 vCPUs (AMD EPYC, Intel Xeon).", "r²SCAN response to a field in VASP, 4 runs (96 to 101 atoms): 1,383 to 2,204 s each on 16 vCPUs (AMD EPYC, Intel Xeon).", "r²SCAN+rVV10 force constants in VASP, 4 runs (96 to 101 atoms): 1,216 to 1,330 s each on 16 vCPUs (AMD EPYC, Intel Xeon).", "r²SCAN+rVV10 elastic constants in VASP, 6 runs (96 to 101 atoms): 1,458 to 2,169 s each on 16 vCPUs (AMD EPYC, Intel Xeon).", "HSE06 levels in VASP, 4 runs (96 to 101 atoms): 179 to 281 s each on 16 vCPUs (AMD EPYC, Intel Xeon).", "r²SCAN optical spectrum in VASP, 4 runs (96 to 101 atoms): 698 to 1,177 s each on 16 vCPUs (AMD EPYC, Intel Xeon)."]}